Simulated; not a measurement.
{"formula": "MgV4Rh5", "space_group": "P4/mmm", "property": "orbital make-up of the electronic states", "method": {"name": "r²SCAN, with Löwdin's projections of the states", "program": "our DFT code", "known_error": "In our tests on 61 crystals, our DFT code and VASP agreed within 0.05 eV on a centre and 1 point on a share nine times in ten, but another choice of orbitals often changes a share by 10 to 60% of itself, and typically moves a centre by 0.1 eV, or by 0.3 for an early metal's d and 0.7 for a metal's p."}, "notes": ["Our DFT code projects the states on free atoms' orbitals, made orthogonal by Löwdin's method, and our own script averages over energy, so counts and shares are approximate.", "A shell's centre is the mean energy of the middle 80% of its filled states, over all its element's atoms, and its marks are the means around their 10% and 90% points. Its count includes its share of the bonds, so a formally empty shell has one too.", "Energies are from the Fermi level, and states are counted down to −12 eV, or −17 for V 3d. A shell may have gaps between its marks, so its centre is a mean and needn't be a level. Weight in a distant band can pull a mark far out, and the centre too.", "Densities of states are of both spins, and are converged to about 5%, except beside narrow peaks and in dips. Those at the Fermi level are averaged over about 0.1 eV, so beside a steep edge they take in its tail.", "The rest of the states lies in shells that aren't named, such as most elements' outer s, or in no orbital, as between the atoms. Most metals' empty p shells aren't projected on, so their neighbours' counts and shares take in part of that weight.", "The remaining notes are on the crystal's structure and ground state.", "r²SCAN can give a metal moments that are too large, or that the real one lacks, and can choose the wrong order."], "caution": "The crystal's structure or ground state is in some doubt; see the notes after the results.", "values": {"filled_shells": {"V 3d": {"electrons_per_atom": 3.8, "centre_eV": -2.25, "lower_mark_eV": -4.7, "upper_mark_eV": -0.3}, "Rh 4d": {"electrons_per_atom": 8.3, "centre_eV": -3.15, "lower_mark_eV": -4.8, "upper_mark_eV": -1.3}}, "states_at_the_fermi_level_per_eV_per_atom": 0.77, "mean_states_per_eV_per_atom_in_ranges_from_the_fermi_level": {"−1.5 to 0 eV": 0.88, "−0.3 to 0 eV": 0.82, "0 to 0.3 eV": 0.76, "0 to 1.5 eV": 1.19}, "shares_at_the_fermi_level_percent": {"V 3d": 60, "Rh 4d": 26, "the rest": 14}, "states_at_the_fermi_level_per_eV_per_atom_of_its_element": {"V 3d": 1.16, "Rh 4d": 0.4}}, "structure": {"cell": {"a": 2.805, "c": 17.651}, "sites": [["Mg", "1a", 0, 0, 0], ["V", "2g", 0, 0, 0.1993], ["V", "2g", 0, 0, 0.3999], ["Rh", "1d", 0.5, 0.5, 0.5], ["Rh", "2h", 0.5, 0.5, 0.1085], ["Rh", "2h", 0.5, 0.5, 0.3012]], "relaxed_in": "r²SCAN", "starting_structure": "a calculated one from the Alexandria database"}, "ground_state": {"method": "r²SCAN", "program": "our DFT code", "energy_above_hull_meV_per_atom": 49, "magnetic_order": "antiferromagnetic", "kind_of_order_is_decided_in_this_method": false}, "notes_on_the_results": {"notes": ["Within 1.5 eV of the Fermi level the density of states, per eV and atom and averaged over about 0.1 eV, is highest (1.61) at +1.10 eV. Within 1.5 eV of the Fermi level it is lowest (0.74) at +0.25 eV.", "The remaining notes are on the crystal's structure and ground state.", "The magnetic order is undecided, since the lowest states are too close to rank with confidence."]}, "run_times": {"this_property": ["Our DFT code, r²SCAN single point with density of states (10 atoms, 507 k-points, 2,116-point k-mesh for the density of states, spin-polarised): 95 s on 16 vCPUs (AMD EPYC)."]}}